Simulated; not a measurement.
{"formula": "Mg2Pd8Zn", "space_group": "P4/mmm", "property": "electric field gradients and quadrupole couplings", "method": {"name": "r²SCAN", "program": "our DFT code", "known_error": "In our tests on 74 crystals, 83 quadrupole couplings of various elements lay typically 10% from the measured ones, and within 25% four times in five, though small ones can be far off."}, "notes": ["The gradients are for atoms at rest. Vzz is the tensor's principal value of largest size. A coupling is the size of eQVzz/h, for the isotope's tabulated quadrupole moment Q (Stone, IAEA, INDC(NDS)-0833, 2021). A site's number counts its element's sites in the structure's order."], "caution": "Some of these results are doubtful; see the notes after them.", "values": {"sites": {"Mg": {"Vzz_1e21_V_per_m2": -0.07, "asymmetry": 0.0, "isotope": "25Mg", "quadrupole_coupling_size_MHz": 0.317, "highest_NQR_line_MHz": 0.095}, "Pd1": {"Vzz_1e21_V_per_m2": -4.09, "asymmetry": 0.22, "isotope": "105Pd", "quadrupole_coupling_size_MHz": 65.3, "highest_NQR_line_MHz": 19.4}, "Pd2": {"Vzz_1e21_V_per_m2": -2.88, "asymmetry": 0.0, "isotope": "105Pd", "quadrupole_coupling_size_MHz": 46.0, "highest_NQR_line_MHz": 13.8}, "Pd3": {"Vzz_1e21_V_per_m2": 1.77, "asymmetry": 0.37, "isotope": "105Pd", "quadrupole_coupling_size_MHz": 28.2, "highest_NQR_line_MHz": 8.25}, "Zn": {"Vzz_1e21_V_per_m2": -1.69, "asymmetry": 0.0, "Vzz_axis": "along c", "isotope": "67Zn", "quadrupole_coupling_size_MHz": 4.99, "highest_NQR_line_MHz": 1.5}}}, "structure": {"cell": {"a": 3.98, "c": 10.78}, "sites": [["Mg", "2g", 0, 0, 0.3242], ["Pd", "2e", 0, 0.5, 0.5], ["Pd", "2h", 0.5, 0.5, 0.3202], ["Pd", "4i", 0, 0.5, 0.1416], ["Zn", "1a", 0, 0, 0]], "relaxed_in": "r²SCAN", "starting_structure": "a calculated one from the Alexandria database"}, "ground_state": {"method": "r²SCAN", "program": "our DFT code", "energy_above_hull_meV_per_atom": 92, "magnetic_order": "none"}, "notes_on_the_results": {"notes": ["The gradient at Pd1, Pd2 and Pd3 is what is left of large parts that cancel. In our repeats of gradients over 0.3 × 10²¹ V/m² that passed our other checks, our DFT code's and VASP's sizes differed by over a quarter at 3 of 36 sites of Pd and 12 of 55 of Pt.", "At Mg, Pd1, Pd2 and Pd3, a coarser mesh of k-points may change the gradient by up to a quarter, or by 0.04 × 10²¹ V/m² where it is small."]}, "run_times": {"this_property": ["Our DFT code, r²SCAN single point with electric field gradients (11 atoms, 1,024 k-points): 16 s on 16 vCPUs (Intel Xeon).", "Our DFT code, r²SCAN single point with electric field gradients (11 atoms, 486 k-points): 50 s on 4 vCPUs (Intel Xeon).", "Together these used 7.6 vCPU-minutes."]}}